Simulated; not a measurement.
{"formula": "Ag5Sb4", "space_group": "I4/mmm", "property": "optical response and colour of a metal", "method": {"name": "r²SCAN", "program": "dft", "known_error": "In our tests on 21 metals, its reflectance near 633 nm missed the measured one by 4 percentage points in the median, but by 19 to 28 in copper, TiN and AuAl₂, and in an earlier test by 38 in VN."}, "notes": ["The spectrum is that of independent particles, without local fields or spin–orbit coupling. The free electrons' damping isn't calculated, but taken as 0.1 eV. The transitions between bands are smeared by 0.1 eV, and their lifetimes, which would smooth peaks and dips, are left out.", "A reflectance is a flat surface's at normal incidence, and the colour is that of its mirror reflection in daylight. They and ε are means over polarisations. The film is free-standing and has that mean ε, and the sunlight is AM1.5G. The sphere is far smaller than the wavelength, and a value for a range is a mean over photon energy.", "r²SCAN puts the filled d bands of Ag too high, so any transitions from them begin too low, in a true metal by some tenths of an eV.", "The lowest plasmon is taken as the first energy at which ε₁ rises through zero with an ε₂ under 2, or under 5 if that zero is sharp. The strongest peak of energy loss can lie far higher. Over 8 eV ε₁ often grazes zero, so the plasmon can be many eV wide, and another zero could have counted. Its energy hasn't been tested against measurement."], "structure": {"cell": {"a": 9.494, "c": 4.381}, "sites": [["Ag", "2a", 0, 0, 0], ["Ag", "8h", 0.3407, 0.3407, 0], ["Sb", "8i", 0.2995, 0, 0]], "relaxed_in": "r²SCAN", "starting_structure": "a calculated one from the Alexandria database"}, "values": {"unscreened_plasma_energy_of_free_electrons_eV": 5.5, "least_unscreened_plasma_energy_over_polarisations_eV": 5.16, "polarisation_of_plasmon_and_onset": "along c", "lowest_plasmon_eV": 13.59, "interband_onset_eV": null, "reflectance_percent": {"450 nm": 64, "550 nm": 62, "633 nm": 67, "650 nm": 67}, "permittivity_at_633_nm": {"ε1": -11, "ε2": 23}, "interband_ε2": {"0.5 eV": 57, "0.75 eV": 49, "1 eV": 50, "1.25 eV": 41, "1.5 eV": 32, "2 eV": 22, "3 eV": 13, "5 eV": 4.9}, "plasmonic_quality_−ε1/ε2_at_633_nm": 0.47, "colour_CIELAB": {"L*": 83, "a*": 3, "b*": 0, "C*": 3}, "sunlight_absorbed_by_an_opaque_piece_percent": 31, "daylight_through_a_10_nm_film_percent": 20, "width_of_hyperbolic_range_eV": 0.0, "absorption_of_a_small_sphere_in_water_um2_per_um3": {"400 to 700 nm": 14, "700 to 1350 nm": 3.5}, "mean_interband_ε2_from_800_to_2500_nm": 46}, "ground_state": {"method": "r²SCAN", "program": "dft", "energy_above_hull_meV_per_atom": 145, "magnetic_order": "none"}, "notes_on_the_results": {"notes": ["The free electrons' plasma energy is 5.50 eV (5.2 across c and 6.1 along c). The plasmon is given for light polarised along c, where the crystal conducts best. That polarisation's ε₁ first rises through zero at 2.38 eV, but with an ε₂ of 14 that is too damped to count as a plasmon. The lowest zero that is sharp, or has little loss, is the plasmon at 13.59 eV.", "For light polarised along c, the ε₂ of the transitions between bands is already over 1 at 0.3 eV, the lowest energy that is looked at, so no onset is given. A clear window, in which it stays under 1 just above the plasmon, is looked for only where the plasmon lies under 5 eV.", "The absorption of a small sphere of it in water has no strong, clear peak between 0.5 and 5 eV, but rises to 107 μm² per μm³ by 5 eV. The sphere's plasmon needs ε₁ near −3.5 and a small ε₂.", "From 2.39 eV to 2.54 eV, ε₁ is negative for one polarisation and positive for another. But to count as hyperbolic it has to be larger in size than ε₂ in both, and no such range is 0.05 eV wide. Within that stretch it comes nearest at 2.48 eV, where ε is −12 + 19i across c and 0.85 + 17i along c."]}, "run_times": {"this_property": ["r²SCAN single point with independent-particle optics (9 atoms, 320 k-points, 80-point k-mesh for the optics, 136 bands, k·p interpolation between the k-points): 1.9 min on 4 vCPUs (Intel Xeon)."]}}